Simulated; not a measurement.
{"formula": "V3CrIn2C2", "space_group": "P3m1", "property": "relaxed structure and formation energy", "method": {"name": "r²SCAN", "program": "dft", "known_error": "On magnetic metals in our tests, it missed measured formation enthalpies by 0.08 eV per atom and volumes by 2% on average. Its competing phases and elements may have used any of our builds. Put on one zero, their energies agreed within 0.13 meV per atom in nine of ten, but about one magnetic run in fifty ended in another state."}, "notes": ["A learned potential took the relaxation's first steps, and DFT finished it. No distortion of lower symmetry was looked for, except any that an order of spins or orbitals brings, so the crystal may be unstable against one.", "The hull is built from a list of measured and predicted phases of these elements, in the same method. Most of those were relaxed by a learned potential and then loosely by DFT, which in a few left the potential's cell as it was.", "In our tests the cohesive energies of 22 transition metals missed by 0.4 eV per atom on average, and a compound carries its elements' errors in proportion.", "The states at the Fermi level are averaged over about 0.1 eV.", "A label such as V1 counts that element's sites, in the structure's order.", "Our list of phases has no other structure of this formula, so none was compared.", "r²SCAN puts the magnetic metals Cr, Fe and Co too low in energy beside many of their compounds, so one that has been made can seem unstable, most of all where that element is among its competing phases. In our tests, the formation energies of CoSb, Co₂P, Zr₂Co, HfCo₂, FeGe, FeSi and Cr₃Si lay about 0.1 to 0.2 eV per atom above measured ones, but those of Pt's alloys with Cr or Fe (CrPt₃, FePt, FePt₃ and Fe₃Pt) lay about as far below.", "r²SCAN can give a metal moments that are too large, or that the real one lacks, and can choose the wrong order."], "caution": "Some of these results are doubtful; see the notes after them.", "values": {"formation_energy_eV_per_atom": -0.326, "energy_above_hull_meV_per_atom": 65, "cohesive_energy_eV_per_atom": 5.02, "band_gap_eV": 0.0, "states_at_fermi_level_per_eV_per_atom": 0.39, "unenhanced_sommerfeld_coefficient_mJ_per_K2_per_mol_of_atoms": 0.92, "density_g_per_cm3": 7.1, "volume_Å3_per_atom": 13.41, "magnetic_order": "antiferromagnetic", "kind_of_order_is_decided_in_this_method": false, "net_moment_μB_per_formula_unit": 0.0, "dimensions_of_bonding": 3, "is_polar": true, "nearest_neighbours_Å": {"Cr–C": 1.99, "V–C": 2.03, "V–In": 2.91}, "neighbours": {"V1": "3 C at 2.05 Å, 3 Cr at 2.67 Å, 3 In at 2.92 Å and 6 V at 3.04 Å", "V2 and V3": "3 C at 2.03 to 2.04 Å, 9 V (3 at 2.71 and 6 at 3.04 Å) and 3 In at 2.91 to 2.92 Å", "Cr": "3 C at 1.99 Å, 3 V at 2.67 Å, 3 In at 2.93 Å and 6 Cr at 3.04 Å", "In1": "3 V at 2.92 Å, 3 Cr at 2.93 Å and 6 In at 3.04 Å [anticuboctahedron]", "In2": "6 V (3 at 2.91 and 3 at 2.92 Å) and 6 In at 3.04 Å [anticuboctahedron]", "C1": "6 V (3 at 2.03 and 3 at 2.04 Å) [CV₆ octahedron, angles 83 to 97°]", "C2": "3 Cr at 1.99 Å and 3 V at 2.05 Å [CCr₃V₃ octahedron, angles 83 to 99°]"}, "lowest_mixture_of_other_formulas": [{"formula": "V6C5", "space_group": "P3_112", "share_of_atoms": 0.55, "formation_energy_eV_per_atom": -0.662, "structure_is_from": "the Materials Project"}, {"formula": "V2In5", "space_group": "P4/mbm", "share_of_atoms": 0.263, "formation_energy_eV_per_atom": -0.106, "structure_is_by_analogy": true}, {"formula": "Cr", "share_of_atoms": 0.125}, {"formula": "In", "share_of_atoms": 0.062}], "energy_above_that_mixture_meV_per_atom": 65}, "structure": {"cell": {"a": 3.038, "c": 13.421}, "sites": [["V", "1a", 0, 0, 0], ["V", "1a", 0, 0, 0.3467], ["V", "1b", "1/3", "2/3", 0.5007], ["Cr", "1b", "1/3", "2/3", 0.8499], ["In", "1a", 0, 0, 0.6748], ["In", "1b", "1/3", "2/3", 0.1736], ["C", "1c", "2/3", "1/3", 0.424], ["C", "1c", "2/3", "1/3", 0.9203]], "relaxed_in": "r²SCAN", "before_relaxation": {"source": "a calculated one from the Open Quantum Materials Database", "space_group": "P3m1", "cell": {"a": 3.017, "c": 13.412}, "sites": [["V", "1a", 0, 0, 0], ["V", "1a", 0, 0, 0.3478], ["V", "1b", "1/3", "2/3", 0.5045], ["Cr", "1b", "1/3", "2/3", 0.8494], ["In", "1a", 0, 0, 0.6796], ["In", "1b", "1/3", "2/3", 0.174], ["C", "1c", "2/3", "1/3", 0.4262], ["C", "1c", "2/3", "1/3", 0.9208]]}}, "notes_on_the_results": {"notes": ["Through its 3 C, V1 shares edges with 3 Cr, and corners with 6 V (V–C–V 95°) and 3 Cr. Through their 3 C, V2 and V3 each share edges with 3 V, and corners with 9 V (V–C–V 96 to 180°). Through its 3 C, Cr shares edges with 3 V, and corners with 3 V and 6 Cr (Cr–C–Cr 99°). That count leaves out In.", "The formation energy is relative to bcc V, antiferromagnetic bcc Cr, tetragonal In and graphite.", "The magnetic order is undecided, since the lowest states are too close to rank with confidence."]}, "run_times": {"relaxation_and_ground_state": ["The learned potential PET-OMat, first guess at the structure, which DFT may not use (8 atoms): 8 s on 4 vCPUs (Intel Xeon).", "r²SCAN single point, 3 runs (8 atoms, spin-polarised): from 53 s (128 k-points) to 6.0 min (450 k-points, light settings) on 4 vCPUs (Intel Xeon), summing to 12 min.", "r²SCAN relaxation, 5 runs (spin-polarised): from 20 s (8 atoms, 432 k-points, 7 steps) to 75 s (32 atoms, 100 k-points, 6 steps) on 16 vCPUs, summing to 3.6 min.", "r²SCAN single point, 7 runs (8 atoms, light settings): from 11 s (441 k-points) to 64 s (432 k-points, spin-polarised) on 4 vCPUs (Intel Xeon), summing to 3.4 min.", "r²SCAN single point, 14 runs (spin-polarised): from 14 s (8 atoms, 972 k-points) to 1.8 min (32 atoms, 144 k-points, light settings) on 16 vCPUs, summing to 10 min.", "r²SCAN single point with band energies (16 atoms, 512 k-points, bands at 122 k-points, spin-polarised): 48 s on 16 vCPUs (Intel Xeon).", "Together these used 4.9 vCPU-hours."]}}